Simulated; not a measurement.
{"formula": "K3Bi2NpS6", "space_group": "C2/m", "property": "electric field gradients and quadrupole couplings", "method": {"name": "r²SCAN+rVV10", "program": "dft", "known_error": "In our tests on 74 crystals, none a known magnet or with a U, 83 quadrupole couplings lay typically 10% from the measured ones, but small ones can be far off, and in four salts with nearly degenerate d orbitals Fe's Mössbauer splittings were mostly 1.6 to 3 times too large."}, "notes": ["The gradients are for atoms at rest. Vzz is the tensor's principal value of largest size. A coupling is the size of eQVzz/h, for the isotope's tabulated quadrupole moment Q (Stone, IAEA, INDC(NDS)-0833, 2021, and for Bi arXiv:2503.19488). A site's number counts its element's sites in the structure's order. The gradients are calculated with harder PAW data than usual, which can change the gradients at elements other than Bi by about a tenth.", "Spin–orbit coupling is left out, which can move the gradients at and beside Bi and Np. In our tests it moved some heavy elements' by next to nothing, and Bi's in Bi₂Se₃ by over half.", "The gradients are those of the magnetic state, whose order, uneven filling of the orbitals or slight distortion can give a site a gradient or an asymmetry that the structure's symmetry forbids. Where it makes a site's atoms differ, the largest is given. An NQR line leaves out the hyperfine field of that order, which would split it.", "The remaining notes are on the crystal's structure and ground state.", "A partly filled 5f shell has several states in r²SCAN, and a calculation can end in one that is up to 0.1 eV per atom above the lowest, with another gap and another ranking of the magnetic orders.", "The ground state's moments on neptunium are the spins alone, without the orbital moments that spin–orbit coupling brings. The real moments on neptunium, and their order, may be quite different, or they may vanish.", "r²SCAN puts the filled 5f levels of neptunium too high and the empty ones too low, so the real gap may be much wider than r²SCAN's.", "The ground state's two gaps alone don't show whether spin–orbit coupling has inverted the bands.", "With spin–orbit coupling a gap in r²SCAN+rVV10 is usually too narrow, unless the bands are inverted, so it needn't be nearer the real one than the gap without.", "r²SCAN+rVV10 can choose the wrong magnetic order, or give one to a crystal that really has none."], "caution": "The crystal's structure or ground state is in some doubt; see the notes after the results.", "values": {"sites": {"K1": {"Vzz_1e21_V_per_m2": -1.44, "asymmetry": 0.17, "isotope": "39K", "quadrupole_coupling_size_MHz": 2.09, "highest_NQR_line_MHz": 1.05}, "K2": {"Vzz_1e21_V_per_m2": -1.43, "asymmetry": 0.08, "isotope": "39K", "quadrupole_coupling_size_MHz": 2.08, "highest_NQR_line_MHz": 1.04}, "Bi": {"Vzz_1e21_V_per_m2": -3.23, "asymmetry": 0.01, "Vzz_axis": "at 56° to its shortest bond (to S)", "isotope": "209Bi", "quadrupole_coupling_size_MHz": 32.9, "highest_NQR_line_MHz": 5.49}, "Np": {"Vzz_1e21_V_per_m2": null}, "S1": {"Vzz_1e21_V_per_m2": -6.19, "asymmetry": 0.05, "isotope": "33S", "quadrupole_coupling_size_MHz": 10.4, "highest_NQR_line_MHz": 5.19}, "S2": {"Vzz_1e21_V_per_m2": -6.18, "asymmetry": 0.06, "isotope": "33S", "quadrupole_coupling_size_MHz": 10.4, "highest_NQR_line_MHz": 5.19}}}, "structure": {"cell": {"a": 7.145, "b": 12.374, "c": 7.684, "beta": 108.04}, "sites": [["K", "2a", 0, 0, 0], ["K", "4g", 0, 0.332, 0], ["Bi", "4h", 0, 0.1665, 0.5], ["Np", "2d", 0, 0.5, 0.5], ["S", "4i", 0.2389, 0, 0.7128], ["S", "8j", 0.2367, 0.334, 0.7123]], "relaxed_in": "r²SCAN+rVV10", "starting_structure": "a calculated one from the Alexandria database"}, "ground_state": {"method": "r²SCAN+rVV10", "program": "dft", "energy_above_hull_meV_per_atom": 0, "magnetic_order": "antiferromagnetic", "kind_of_order_is_decided_in_this_method": false}, "notes_on_the_results": {"notes": ["In 10²¹ V/m², Vzz comes out as +6.59 (asymmetry 0.05) at Np. That isn't given as a value, since the f shell may be partly filled, and this calculation can't be relied on for which of its orbitals are filled.", "By Löwdin's projections, Bi's p orbital along the axis of Vzz holds 0.73 electrons, and the two across it 0.70 each on average. These counts move charge from anions to cations, so they compare only between sites with like neighbours, and to about 0.03 electron. In our tests an imbalance of under 0.2 electron followed the gradient poorly.", "The remaining notes are on the crystal's structure and ground state.", "Its orders lie further apart than couplings of spins could put them, mostly by their fillings of the 5f orbitals, so the order is in doubt."]}, "run_times": {"this_property": ["r²SCAN+rVV10 single point with electric field gradients (24 atoms, 72 k-points, spin-polarised, 800 eV cutoff): 25 min on 32 vCPUs (Intel Xeon).", "r²SCAN+rVV10 single point (24 atoms, 72 k-points, spin-polarised): 6.7 min on 16 vCPUs (Intel Xeon).", "Together these used 15 vCPU-hours."]}}